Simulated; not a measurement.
{"series": "Lu on In in InGaZnO₄", "what_changes": "the dopant's concentration, and with it the shape of its ordered array", "about": "These values are gathered from the members' own records, and the series may have further members that aren't given here. A pair of members is compared in the methods that have both. The methods disagree on it if two put it in opposite orders, each by more than any stated margin, and it's otherwise too close to tell if one is within that margin. Signs are counted likewise. A percentage is null where the mean size is within the margin. Agreement between methods doesn't show that they're right.", "quantities": [{"quantity": "free electrons for each dopant, with holes negative", "methods_and_checks": ["Plane-wave PAW calculations in VASP 6.6.1 (our patched build) of ordered supercells with the undoped lattice, on r²SCAN's structures (with rVV10 in a layered host), with no spin–orbit coupling. Our own script unfolds their bands onto the host's."], "members": [{"member": "6.25% of the In sites (7.7×10²⁰ cm⁻³)", "r²SCAN": 0.0, "TASK": 0.0, "LAK": 0.0}, {"member": "11.1% of the In sites (1.4×10²¹ cm⁻³)", "HSE06": 0.0, "r²SCAN": 0.0, "TASK": 0.0, "LAK": 0.0}, {"member": "25% of the In sites (3.1×10²¹ cm⁻³)", "HSE06": 0.0, "r²SCAN": 0.0, "TASK": 0.0, "LAK": 0.0}], "agreement": {"margin": 0.15, "all methods": {"on_each_member's_sign": {"agree": 0, "disagree": 0, "too_close_to_tell": 3}, "on_each_pair's_order": {"agree": 0, "disagree": 0, "too_close_to_tell": 3}}, "TASK against r²SCAN": {"on_each_member's_sign": {"agree": 0, "disagree": 0, "too_close_to_tell": 3}, "on_each_pair's_order": {"agree": 0, "disagree": 0, "too_close_to_tell": 3}, "mean_difference": 0.0, "mean_absolute_difference_as_percent_of_the_mean_size": null, "mean_absolute_difference_in_changes_between_members_as_percent_of_their_mean_size": null}, "LAK against r²SCAN": {"on_each_member's_sign": {"agree": 0, "disagree": 0, "too_close_to_tell": 3}, "on_each_pair's_order": {"agree": 0, "disagree": 0, "too_close_to_tell": 3}, "mean_difference": 0.0, "mean_absolute_difference_as_percent_of_the_mean_size": null, "mean_absolute_difference_in_changes_between_members_as_percent_of_their_mean_size": null}, "HSE06 against r²SCAN": {"on_each_member's_sign": {"agree": 0, "disagree": 0, "too_close_to_tell": 2}, "on_each_pair's_order": {"agree": 0, "disagree": 0, "too_close_to_tell": 1}, "mean_difference": 0.0, "mean_absolute_difference_as_percent_of_the_mean_size": null, "mean_absolute_difference_in_changes_between_members_as_percent_of_their_mean_size": null}}}, {"quantity": "the gap between the cell's own filled and empty bands, at the undoped lattice, in eV", "methods_and_checks": ["Plane-wave PAW calculations in VASP 6.6.1 (our patched build) of ordered supercells with the undoped lattice, on r²SCAN's structures (with rVV10 in a layered host), with no spin–orbit coupling. Our own script unfolds their bands onto the host's. It's over the k-points that were run, and counts the dopant's own bands. It's negative where they overlap, and isn't given where the carriers are clearly free or a band is partly filled. "], "members": [{"member": "6.25% of the In sites (7.7×10²⁰ cm⁻³)", "r²SCAN": 1.817, "TASK": 2.741, "LAK": 2.048}, {"member": "11.1% of the In sites (1.4×10²¹ cm⁻³)", "HSE06": 3.122, "r²SCAN": 1.877, "TASK": 2.802, "LAK": 2.106}, {"member": "25% of the In sites (3.1×10²¹ cm⁻³)", "HSE06": 3.281, "r²SCAN": 2.029, "TASK": 2.961, "LAK": 2.257}], "agreement": {"margin": 0.01, "all methods": {"on_each_member's_sign": {"agree": 3, "disagree": 0}, "on_each_pair's_order": {"agree": 3, "disagree": 0}}, "TASK against r²SCAN": {"on_each_member's_sign": {"agree": 3, "disagree": 0}, "on_each_pair's_order": {"agree": 3, "disagree": 0}, "mean_difference": 0.927, "mean_absolute_difference_as_percent_of_the_mean_size": 48.6, "mean_absolute_difference_in_changes_between_members_as_percent_of_their_mean_size": 3.8}, "LAK against r²SCAN": {"on_each_member's_sign": {"agree": 3, "disagree": 0}, "on_each_pair's_order": {"agree": 3, "disagree": 0}, "mean_difference": 0.229, "mean_absolute_difference_as_percent_of_the_mean_size": 12.0, "mean_absolute_difference_in_changes_between_members_as_percent_of_their_mean_size": 1.4}, "HSE06 against r²SCAN": {"on_each_member's_sign": {"agree": 2, "disagree": 0}, "on_each_pair's_order": {"agree": 1, "disagree": 0}, "mean_difference": 1.25, "mean_absolute_difference_as_percent_of_the_mean_size": 63.9, "mean_absolute_difference_in_changes_between_members_as_percent_of_their_mean_size": 4.6}}}, {"quantity": "the change in the gap between the host's band edges, at the undoped lattice, in eV", "methods_and_checks": ["Plane-wave PAW calculations in VASP 6.6.1 (our patched build) of ordered supercells with the undoped lattice, on r²SCAN's structures (with rVV10 in a layered host), with no spin–orbit coupling. Our own script unfolds their bands onto the host's. None of these functionals has the carriers' dynamical screening, which narrows a real doped crystal's gap, and only the hybrid has part of their exchange. The gap's narrowing by carriers missed our check: for Si in β-Ga₂O₃ and Zn in GaAs, HSE06 gave only about 12% of that inferred from measurements, and the meta-GGAs about 5%. For 11 isovalent dopants in tetrahedral hosts and In₂O₃, HSE06's change of gap, with the lattice free, always had the measured sign, and a median error of 0.02 eV, or 18% (15 to 34% in the meta-GGAs). It missed our check on the differences between one host's dopants. The array's shape matters. For 147 dopants in two shapes of cell, scaled to one concentration, r²SCAN's change of gap differed by a median of 0.012 eV (28% of it), and for one in ten by over 0.04 eV, or more than its own size. The edges are the host's own, at 0.33 of the way from Γ to Z and at Γ, and each is the mean of any states that the dopant splits, at one k-point of the cell. Its own states, a split-off one or another valley may lie further into the gap."], "members": [{"member": "6.25% of the In sites (7.7×10²⁰ cm⁻³)", "r²SCAN": 0.072, "TASK": 0.069, "LAK": 0.07}, {"member": "11.1% of the In sites (1.4×10²¹ cm⁻³)", "HSE06": 0.129, "r²SCAN": 0.128, "TASK": 0.131, "LAK": 0.125}, {"member": "25% of the In sites (3.1×10²¹ cm⁻³)", "HSE06": 0.286, "r²SCAN": 0.282, "TASK": 0.292, "LAK": 0.277}], "agreement": {"margin": 0.01, "all methods": {"on_each_member's_sign": {"agree": 3, "disagree": 0}, "on_each_pair's_order": {"agree": 3, "disagree": 0}}, "TASK against r²SCAN": {"on_each_member's_sign": {"agree": 3, "disagree": 0}, "on_each_pair's_order": {"agree": 3, "disagree": 0}, "mean_difference": 0.00333, "mean_absolute_difference_as_percent_of_the_mean_size": 3.3, "mean_absolute_difference_in_changes_between_members_as_percent_of_their_mean_size": 6.2}, "LAK against r²SCAN": {"on_each_member's_sign": {"agree": 3, "disagree": 0}, "on_each_pair's_order": {"agree": 3, "disagree": 0}, "mean_difference": -0.00333, "mean_absolute_difference_as_percent_of_the_mean_size": 2.1, "mean_absolute_difference_in_changes_between_members_as_percent_of_their_mean_size": 1.4}, "HSE06 against r²SCAN": {"on_each_member's_sign": {"agree": 2, "disagree": 0}, "on_each_pair's_order": {"agree": 1, "disagree": 0}, "mean_difference": 0.0025, "mean_absolute_difference_as_percent_of_the_mean_size": 1.2, "mean_absolute_difference_in_changes_between_members_as_percent_of_their_mean_size": 1.9}}}, {"quantity": "the change in the gap once the lattice is free, in eV", "methods_and_checks": ["Plane-wave PAW calculations in VASP 6.6.1 (our patched build) of ordered supercells with the undoped lattice, on r²SCAN's structures (with rVV10 in a layered host), with no spin–orbit coupling. Our own script unfolds their bands onto the host's. None of these functionals has the carriers' dynamical screening, which narrows a real doped crystal's gap, and only the hybrid has part of their exchange. The gap's narrowing by carriers missed our check: for Si in β-Ga₂O₃ and Zn in GaAs, HSE06 gave only about 12% of that inferred from measurements, and the meta-GGAs about 5%. For 11 isovalent dopants in tetrahedral hosts and In₂O₃, HSE06's change of gap, with the lattice free, always had the measured sign, and a median error of 0.02 eV, or 18% (15 to 34% in the meta-GGAs). It missed our check on the differences between one host's dopants. The array's shape matters. For 147 dopants in two shapes of cell, scaled to one concentration, r²SCAN's change of gap differed by a median of 0.012 eV (28% of it), and for one in ten by over 0.04 eV, or more than its own size. The edges are the host's own, at 0.33 of the way from Γ to Z and at Γ, and each is the mean of any states that the dopant splits, at one k-point of the cell. Its own states, a split-off one or another valley may lie further into the gap. To that is added the undoped host's change of gap, in r²SCAN, under the strain that would free the doped cell."], "members": [{"member": "6.25% of the In sites (7.7×10²⁰ cm⁻³)", "r²SCAN": 0.072, "TASK": 0.069, "LAK": 0.07}, {"member": "11.1% of the In sites (1.4×10²¹ cm⁻³)", "HSE06": 0.128, "r²SCAN": 0.127, "TASK": 0.13, "LAK": 0.124}, {"member": "25% of the In sites (3.1×10²¹ cm⁻³)", "HSE06": 0.282, "r²SCAN": 0.277, "TASK": 0.288, "LAK": 0.273}], "agreement": {"margin": 0.01, "all methods": {"on_each_member's_sign": {"agree": 3, "disagree": 0}, "on_each_pair's_order": {"agree": 3, "disagree": 0}}, "TASK against r²SCAN": {"on_each_member's_sign": {"agree": 3, "disagree": 0}, "on_each_pair's_order": {"agree": 3, "disagree": 0}, "mean_difference": 0.00367, "mean_absolute_difference_as_percent_of_the_mean_size": 3.6, "mean_absolute_difference_in_changes_between_members_as_percent_of_their_mean_size": 6.8}, "LAK against r²SCAN": {"on_each_member's_sign": {"agree": 3, "disagree": 0}, "on_each_pair's_order": {"agree": 3, "disagree": 0}, "mean_difference": -0.003, "mean_absolute_difference_as_percent_of_the_mean_size": 1.9, "mean_absolute_difference_in_changes_between_members_as_percent_of_their_mean_size": 1.0}, "HSE06 against r²SCAN": {"on_each_member's_sign": {"agree": 2, "disagree": 0}, "on_each_pair's_order": {"agree": 1, "disagree": 0}, "mean_difference": 0.003, "mean_absolute_difference_as_percent_of_the_mean_size": 1.5, "mean_absolute_difference_in_changes_between_members_as_percent_of_their_mean_size": 2.7}}}, {"quantity": "the lattice's mean linear strain over the dopants' density, in Å³", "methods_and_checks": ["r²SCAN in VASP 6.6.1 (our patched build): the stress of an ordered supercell, relaxed at the undoped lattice, over the host's stiffness. Against measured lattices, for 17 dopants in Si, Ge, diamond, GaAs, GaSb and two oxides, the median error in the strain over the dopants' density was 0.25 Å³, or 9%, with every sign right, which passed our check. In those oxides, Nb's in SrTiO₃ was 1% too large, and Sn's in In₂O₃ 37% too small. It has no layered host."], "members": [{"member": "6.25% of the In sites (7.7×10²⁰ cm⁻³)", "r²SCAN": 0.4}, {"member": "11.1% of the In sites (1.4×10²¹ cm⁻³)", "r²SCAN": 0.44}, {"member": "25% of the In sites (3.1×10²¹ cm⁻³)", "r²SCAN": 0.46}]}]}